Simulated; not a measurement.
{"formula": "Ni12Al3Sn", "space_group": "P4/mmm", "property": "electric field gradients and quadrupole couplings", "method": {"name": "r²SCAN", "program": "our DFT code", "known_error": "In our tests on 74 crystals, none a known magnet or with a U, 83 quadrupole couplings lay typically 10% from the measured ones, but small ones can be far off, and in four salts with nearly degenerate d orbitals Fe's Mössbauer splittings were mostly 1.6 to 3 times too large."}, "notes": ["The gradients are for atoms at rest. Vzz is the tensor's principal value of largest size. A coupling is the size of eQVzz/h, for the isotope's tabulated quadrupole moment Q (Stone, IAEA, INDC(NDS)-0833, 2021). A site's number counts its element's sites in the structure's order.", "Spin–orbit coupling is left out, which can move the gradients at and beside Sn. In our tests it moved some heavy elements' by next to nothing, and Bi's in Bi₂Se₃ by over half.", "The gradients are those of the magnetic state, whose order, uneven filling of the orbitals or slight distortion can give a site a gradient or an asymmetry that the structure's symmetry forbids. Where it makes a site's atoms differ, the largest is given. An NQR line leaves out the hyperfine field of that order, which would split it."], "caution": "Some of these results are doubtful; see the notes after them.", "structure": {"cell": {"a": 3.578, "c": 14.209}, "sites": [["Ni", "1a", 0, 0, 0], ["Ni", "1b", 0, 0, 0.5], ["Ni", "2g", 0, 0, 0.2443], ["Ni", "4i", 0, 0.5, 0.1219], ["Ni", "4i", 0, 0.5, 0.365], ["Al", "1c", 0.5, 0.5, 0], ["Al", "2h", 0.5, 0.5, 0.2435], ["Sn", "1d", 0.5, 0.5, 0.5]], "relaxed_in": "r²SCAN", "starting_structure": "a calculated one, made by putting other elements into a structure from the Materials Project or the Crystallography Open Database and relaxing it with the learned potential PET-OMat"}, "values": {"sites": {"Ni1": {"Vzz_1e21_V_per_m2": -1.37, "asymmetry": 0.0, "isotope": "61Ni", "quadrupole_coupling_size_MHz": 5.39, "highest_NQR_line_MHz": 2.69}, "Ni2": {"Vzz_1e21_V_per_m2": -3.81, "asymmetry": 0.0, "isotope": "61Ni", "quadrupole_coupling_size_MHz": 14.9, "highest_NQR_line_MHz": 7.46}, "Ni3": {"Vzz_1e21_V_per_m2": -1.14, "asymmetry": 0.0, "isotope": "61Ni", "quadrupole_coupling_size_MHz": 4.45, "highest_NQR_line_MHz": 2.23}, "Ni4": {"Vzz_1e21_V_per_m2": -1.51, "asymmetry": 0.48, "isotope": "61Ni", "quadrupole_coupling_size_MHz": 5.93, "highest_NQR_line_MHz": 3.08}, "Ni5": {"Vzz_1e21_V_per_m2": -2.74, "asymmetry": 0.1, "isotope": "61Ni", "quadrupole_coupling_size_MHz": 10.7, "highest_NQR_line_MHz": 5.37}, "Al1": {"Vzz_1e21_V_per_m2": 0.11, "asymmetry": 0.0, "Vzz_axis": "along c", "isotope": "27Al", "quadrupole_coupling_size_MHz": 0.374, "highest_NQR_line_MHz": 0.112}, "Al2": {"Vzz_1e21_V_per_m2": -0.09, "asymmetry": 0.0, "Vzz_axis": "along c", "isotope": "27Al", "quadrupole_coupling_size_MHz": 0.304, "highest_NQR_line_MHz": 0.091}, "Sn": {"Vzz_1e21_V_per_m2": 2.64, "asymmetry": 0.0}}}, "ground_state": {"method": "r²SCAN", "program": "our DFT code", "energy_above_hull_meV_per_atom": 10, "magnetic_order": "ferromagnetic", "kind_of_order_is_decided_in_this_method": false}, "notes_on_the_results": {"notes": ["At Al1, a coarser mesh of k-points changes the gradient by 6%.", "At Al2, a coarser mesh of k-points changes the gradient by 11%.", "By Löwdin's projections, Al1's p orbital along the axis of Vzz holds 0.83 electrons, and the two across it 0.85 each on average; Al2's p orbital along the axis of Vzz holds 0.84 electrons, and the two across it 0.85 each on average. These counts move charge from anions to cations, so they compare only between sites with like neighbours, and to about 0.03 electron. In our tests an imbalance of under 0.2 electron followed the gradient poorly.", "The gradient at Ni1, Ni2, Ni3, Ni4 and Ni5 is less sure than the known error says. In our repeats of gradients over 0.3 × 10²¹ V/m² that passed our other checks, our DFT code's and VASP's sizes differed by over a quarter at 17 of 48 sites of Ni and 12 of 44 of Ir, against 4% of all others.", "At Ni1, Ni2, Ni3, Ni4, Ni5 and Sn, a coarser mesh of k-points may change the gradient by up to a quarter, or by 0.04 × 10²¹ V/m² where it is small.", "The remaining notes are on the crystal's structure and ground state.", "The magnetic order is undecided, since the lowest states are too close to rank with confidence. DFT often gives a metal weak moments that the real one lacks, so this one's may not be real."]}, "run_times": {"this_property": ["Our DFT code, r²SCAN single point with electric field gradients, 2 runs (16 atoms, spin-polarised): 39 s (484 k-points) and 71 s (972 k-points) on 16 vCPUs (AMD EPYC).", "Our DFT code, r²SCAN single point (16 atoms, 1,352 k-points, spin-polarised): 92 s on 16 vCPUs (AMD EPYC).", "Together these used 54 vCPU-minutes."]}}